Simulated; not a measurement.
{"formula": "ZrPd2Zn", "space_group": "Pmmn", "property": "relaxed structure and formation energy", "method": {"name": "r²SCAN", "program": "dft", "known_error": "On alloys and other crystals with few anions or none in our tests, it missed measured formation enthalpies by 0.05 eV per atom and volumes by 1.5% on average. Its competing phases and elements may have used any of our builds. Put on one zero, their energies agreed within 0.13 meV per atom in nine of ten, but about one magnetic run in fifty ended in another state."}, "notes": ["A learned potential took the relaxation's first steps, and DFT finished it. No distortion of lower symmetry was looked for, except any that an order of spins or orbitals brings, so the crystal may be unstable against one.", "The hull is built from a list of measured and predicted phases of these elements, in the same method. Most of those were relaxed by a learned potential and then loosely by DFT, which in a few left the potential's cell as it was.", "In our tests the cohesive energies of 22 transition metals missed by 0.4 eV per atom on average, and a compound carries its elements' errors in proportion.", "The states at the Fermi level are averaged over about 0.1 eV.", "The formation energy is relative to ω-Zr (lower in r²SCAN than its usual form), fcc Pd (ferromagnetic in r²SCAN, unlike the real metal; the moments lower that metal by about 10 meV per Pd atom) and hcp Zn."], "caution": "Some of these results are doubtful; see the notes after them.", "structure": {"origin_choice": 2, "cell": {"a": 4.696, "b": 5.718, "c": 4.786}, "sites": [["Zr", "2a", 0.25, 0.25, 0.1674], ["Pd", "4e", 0.25, 0.5015, 0.6805], ["Zn", "2b", 0.25, 0.75, 0.2041]], "relaxed_in": "r²SCAN", "before_relaxation": {"source": "a calculated one from the Open Quantum Materials Database", "space_group": "Pmmn", "origin_choice": 2, "cell": {"a": 4.74, "b": 5.76, "c": 4.835}, "sites": [["Zr", "2a", 0.25, 0.25, 0.1663], ["Pd", "4e", 0.25, 0.5019, 0.6795], ["Zn", "2b", 0.25, 0.75, 0.2005]]}}, "values": {"formation_energy_eV_per_atom": -0.7, "energy_above_hull_meV_per_atom": 0, "cohesive_energy_eV_per_atom": 4.54, "band_gap_eV": 0.0, "states_at_fermi_level_per_eV_per_atom": 0.5, "unenhanced_sommerfeld_coefficient_mJ_per_K2_per_mol_of_atoms": 1.18, "density_g_per_cm3": 9.55, "volume_Å3_per_atom": 16.07, "magnetic_order": "none", "dimensions_of_bonding": 3, "is_polar": false, "nearest_neighbours_Å": {"Pd–Zn": 2.69, "Zr–Pd": 2.74}, "neighbours": {"Zr": "8 Pd (2 at 2.74, 4 at 2.84 and 2 at 2.85 Å) and 4 Zn (2 at 2.86 and 2 at 2.95 Å) [anticuboctahedron]", "Pd": "4 Zn (1 at 2.69, 2 at 2.81 and 1 at 2.88 Å), 4 Zr (1 at 2.74, 2 at 2.84 and 1 at 2.85 Å) and 4 Pd (1 at 2.84, 1 at 2.88 and 2 at 2.92 Å) [anticuboctahedron]", "Zn": "8 Pd (2 at 2.69, 4 at 2.81 and 2 at 2.88 Å) and 4 Zr (2 at 2.86 and 2 at 2.95 Å) [anticuboctahedron]"}, "lowest_mixture_of_other_formulas": [{"formula": "ZrPdZn", "space_group": "P-62m", "share_of_atoms": 0.5, "formation_energy_eV_per_atom": -0.6, "structure_is_from": "our own calculations"}, {"formula": "ZrPd3", "space_group": "P6_3/mmc", "share_of_atoms": 0.333, "formation_energy_eV_per_atom": -0.847, "structure_is_from": "the Materials Project"}, {"formula": "PdZn", "space_group": "P4/mmm", "share_of_atoms": 0.167, "formation_energy_eV_per_atom": -0.596, "structure_is_from": "the Materials Project"}], "energy_above_that_mixture_meV_per_atom": -19}, "notes_on_the_results": {"notes": ["Learned potentials relaxed some other structures of this formula and put them higher, and DFT didn't calculate them, so one may still be lower. The nearest is in space group Fm-3m, and is estimated to lie about 40 meV per atom higher.", "The relaxed crystal is itself among the listed phases, one from OQMD.", "No lower state came from starting with parallel or opposed spins."]}, "run_times": {"relaxation_and_ground_state": ["The learned potential PET-MAD, first guess at the structure, which DFT may not use (8 atoms): 12 s on 4 vCPUs (AMD EPYC).", "r²SCAN single point, 9 runs (8 atoms): from 8 s (72 k-points, spin-polarised) to 23 s (240 k-points, spin-polarised, light settings) on 4 vCPUs (AMD EPYC), summing to 2.1 min.", "r²SCAN single point, 4 runs (16 atoms, spin-polarised, light settings): from 11 s (120 k-points) to 14 s (128 k-points) on 16 vCPUs (AMD EPYC), summing to 52 s.", "r²SCAN relaxation, 2 runs (8 atoms): 9 s (300 k-points, 6 steps) and 12 s (756 k-points, 4 steps) on 16 vCPUs (AMD EPYC).", "r²SCAN single point with band energies (8 atoms, 336 k-points, bands at 300 k-points): 9 s on 16 vCPUs (AMD EPYC).", "Together these used 31 vCPU-minutes."]}}